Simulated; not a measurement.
{"formula": "BeCdSi2As4", "space_group": "I-4", "property": "band gap under pressure", "method": {"name": "r²SCAN, from cells of slightly less and more volume with the shape and atoms relaxed, at 0 K", "program": "dft", "known_error": "In our tests of r²SCAN on nine mostly stiff crystals without moments, the gap's dE/d ln V was on average 1.0 eV from the measured one and its dE/dP 7 meV per GPa, though a soft crystal's error per GPa can be many times that."}, "notes": ["The remaining notes are on the crystal's structure and ground state.", "The gap in r²SCAN is typically 20 to 30% too narrow, by our tests."], "caution": "Some of these results are doubtful; see the notes after them.", "values": {"gap_slope_with_pressure_meV_per_GPa": null, "gap_slope_with_log_volume_eV": null, "least_direct_gap_slope_with_log_volume_eV": null, "hydrostatic_bulk_modulus_GPa": 74.9}, "structure": {"cell": {"a": 5.594, "c": 10.926}, "sites": [["Be", "2a", 0, 0, 0], ["Cd", "2c", 0, 0.5, 0.25], ["Si", "2b", 0, 0, 0.5], ["Si", "2d", 0, 0.5, 0.75], ["As", "8g", 0.2263, 0.262, 0.8851]], "relaxed_in": "r²SCAN", "starting_structure": "a calculated one from the Open Quantum Materials Database"}, "ground_state": {"method": "r²SCAN", "program": "dft", "energy_above_hull_meV_per_atom": 44, "band_gap_eV": 1.44, "magnetic_order": "none"}, "notes_on_the_results": {"notes": ["With 2% less and more volume (steps of 0.02 in ln V), and the shape and atoms relaxed, the pressure changes by +1.56 and −1.43 GPa, which is a bulk modulus of 74.9 GPa. Each 1% of volume changes a by 0.34% and c by 0.31%.", "The r²SCAN gap changes by +2 meV when squeezed and by −45 meV when stretched. Those make no single slope. The squeezed side alone gives a dE/d ln V of −0.11 eV and the stretched side −2.24, and neither counts as a result.", "The least direct gap changes by −23 meV when squeezed and by +9 meV when stretched. Those make no single slope. The squeezed side alone gives a dE/d ln V of 1.14 eV and the stretched side 0.44, and neither counts as a result."]}, "run_times": {"this_property": ["r²SCAN relaxation in a fixed cell, 5 runs (8 atoms, 245 k-points): from 5 s (1 step) to 9 s (3 steps) on 16 vCPUs (AMD EPYC), summing to 37 s.", "r²SCAN single point with band energies, 3 runs (8 atoms, 4×4×4 k-mesh): from 9 s (bands at 26 k-points) to 12 s (bands at 46 k-points) on 4 vCPUs (AMD EPYC), summing to 30 s.", "Together these used 12 vCPU-minutes."]}}